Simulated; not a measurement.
{"formula": "V6ZnAl", "space_group": "Amm2", "property": "relaxed structure and formation energy", "method": {"name": "r²SCAN", "program": "dft", "known_error": "On magnetic metals in our tests, it missed measured formation enthalpies by 0.08 eV per atom and volumes by 2% on average. Its competing phases and elements may have used any of our builds. Put on one zero, their energies agreed within 0.13 meV per atom in nine of ten, but about one magnetic run in fifty ended in another state."}, "notes": ["A learned potential took the relaxation's first steps, and DFT finished it. No distortion of lower symmetry was looked for, except any that an order of spins or orbitals brings, so the crystal may be unstable against one.", "The hull is built from a list of measured and predicted phases of these elements, in the same method. Most of those were relaxed by a learned potential and then loosely by DFT, which in a few left the potential's cell as it was.", "In our tests the cohesive energies of 22 transition metals missed by 0.4 eV per atom on average, and a compound carries its elements' errors in proportion.", "The states at the Fermi level are averaged over about 0.1 eV.", "A label such as V1 counts that element's sites, in the structure's order.", "The formation energy is relative to bcc V, hcp Zn and fcc Al.", "Our list of phases has no other structure of this formula, so none was compared.", "r²SCAN can give a metal moments that are too large, or that the real one lacks, and can choose the wrong order.", "r²SCAN's large moments on V made several metals' volumes over 5% too large in our tests."], "structure": {"cell": {"a": 4.276, "b": 5.962, "c": 8.775}, "sites": [["V", "2a", 0, 0, 0], ["V", "2b", 0.5, 0, 0.267], ["V", "4d", 0, 0.2608, 0.7492], ["V", "4e", 0.5, 0.2591, 0.5222], ["Zn", "2a", 0, 0, 0.4993], ["Al", "2b", 0.5, 0, 0.7733]], "relaxed_in": "r²SCAN", "before_relaxation": {"source": "a calculated one from the Alexandria database", "space_group": "Amm2", "cell": {"a": 4.327, "b": 5.749, "c": 8.831}, "sites": [["V", "2a", 0, 0, 0], ["V", "2b", 0.5, 0, 0.2635], ["V", "4d", 0, 0.2466, 0.7378], ["V", "4e", 0.5, 0.2454, 0.5305], ["Zn", "2a", 0, 0, 0.4788], ["Al", "2b", 0.5, 0, 0.7902]]}}, "values": {"formation_energy_eV_per_atom": -0.135, "energy_above_hull_meV_per_atom": 28, "cohesive_energy_eV_per_atom": 4.27, "band_gap_eV": 0.0, "states_at_fermi_level_per_eV_per_atom": 0.74, "unenhanced_sommerfeld_coefficient_mJ_per_K2_per_mol_of_atoms": 1.74, "density_g_per_cm3": 5.91, "volume_Å3_per_atom": 13.98, "magnetic_order": "antiferromagnetic", "kind_of_order_is_decided_in_this_method": true, "net_moment_μB_per_formula_unit": 0.0, "dimensions_of_bonding": 3, "is_polar": true, "nearest_neighbours_Å": {"V–V": 2.57, "V–Al": 2.61, "V–Zn": 2.62}, "neighbours": {"V1": "10 V (8 at 2.58 to 2.69 and 2 at 3.17 Å), 2 Al at 2.92 Å and 2 Zn at 2.98 Å", "V2": "10 V (8 at 2.57 to 2.72 and 2 at 3.17 Å), 2 Zn at 2.95 Å and 2 Al at 2.98 Å", "V3": "10 V at 2.57 to 3.21 Å, 2 Zn at 2.62 and 2.69 Å and 2 Al at 2.65 Å", "V4": "10 V at 2.58 to 3.21 Å, 2 Al at 2.61 and 2.69 Å and 2 Zn at 2.65 Å", "Zn": "12 V at 2.62 to 2.98 Å", "Al": "12 V at 2.61 to 2.98 Å"}, "shortest_distances_of_other_pairs_Å": {"Zn–Al": 3.22}, "lowest_mixture_of_other_formulas": [{"formula": "V3Al", "space_group": "Fm-3m", "share_of_atoms": 0.5, "formation_energy_eV_per_atom": -0.278, "structure_is_from": "our own calculations"}, {"formula": "V2Zn", "space_group": "Fmmm", "share_of_atoms": 0.375, "formation_energy_eV_per_atom": -0.064, "structure_is_from": "Alexandria"}, {"formula": "V", "share_of_atoms": 0.125}], "energy_above_that_mixture_meV_per_atom": 28}, "run_times": {"relaxation_and_ground_state": ["The learned potential PET-OMat, first guess at the structure, which DFT may not use (8 atoms): 15 s on 4 vCPUs (AMD EPYC).", "r²SCAN single point, 26 runs: from 11 s (8 atoms, 288 k-points, light settings) to 63 s (16 atoms, 128 k-points, spin-polarised, light settings) on 4 vCPUs (AMD EPYC), summing to 13 min.", "r²SCAN single point, 2 runs (16 atoms, spin-polarised): 31 s (144 k-points, light settings) and 38 s (384 k-points) on 16 vCPUs (AMD EPYC).", "r²SCAN relaxation, 3 runs (8 steps): from 12 s (8 atoms, 360 k-points) to 57 s (16 atoms, 180 k-points, spin-polarised) on 16 vCPUs (AMD EPYC), summing to 87 s.", "r²SCAN single point with band energies (16 atoms, 384 k-points, bands at 192 k-points, spin-polarised): 71 s on 16 vCPUs (AMD EPYC).", "Together these used 1.9 vCPU-hours."]}}